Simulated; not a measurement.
{"formula": "C7H6Cl2N4", "space_group": "P2_1/c", "property": "point defect", "of": {"defect": "F on Cl's site", "site": ["Cl", "4e", 0.3892, 0.1036, 0.7794]}, "method": {"name": "HSE06 supercell at one k-point, with the atoms held where r²SCAN+rVV10 left them after a search in PBEsol, and corrected for its size", "program": "VASP 6.6.1, with our DFT code for the band gap and the permittivities, and pydefect 0.10.1 for the correction"}, "notes": ["Charges from +2 to −2 were calculated, in a supercell of 228 atoms whose images lie 10.0 Å apart. There, at one mean-value k-point, away from Γ, VASP relaxed 15 defect structures with PBEsol, and then, with r²SCAN+rVV10, the best at each charge that the defect held. A relaxation stops, often at its first step in the second functional, once it is predicted to gain under 4 meV more in the first or 8 meV in the second, and that gain is counted. One that runs out of steps may have up to 50 meV left. The size correction (after Kumagai and Oba) uses a static permittivity of 2.7 to 3.8 by axis. Of two sites it is on the one that is lowest at a charge of 0, by 0.25 eV in PBEsol. Its other charges were started only there, and on another site its levels may differ.", "VASP then ran HSE06 on one of the defect's structures and on the perfect cell, with the atoms held. Those are the states that were stable in r²SCAN or might become so, and the hybrid hasn't tested any other charge. The valence-band top is the perfect cell's highest level, moved by r²SCAN's step from its k-point to the true top, and the gap of 3.6 eV is HSE06's by our DFT code.", "An electron that might trap itself beside it wasn't sought. Only the nearest neighbours are listed, so longer bonds may be left out.", "The remaining notes are on the crystal's structure and ground state.", "In a crystal of molecules, the gap in r²SCAN+rVV10 was typically 35 to 45% narrower than by G₀W₀ in our tests."], "caution": "Some of these results are doubtful; see the notes after them.", "values": {"host_band_gap_eV": 3.65, "stable_charges": [0], "transition_levels": []}, "structure": {"cell": {"a": 4.127, "b": 10.005, "c": 21.21, "beta": 98.42}, "sites": [["C", "4e", 0.0611, 0.0022, 0.418], ["C", "4e", 0.0725, 0.0125, 0.9248], ["C", "4e", 0.1717, 0.0027, 0.1258], ["C", "4e", 0.1542, 0.1389, 0.4378], ["C", "4e", 0.1704, 0.1426, 0.9438], ["C", "4e", 0.2816, 0.1366, 0.1513], ["C", "4e", 0.3112, 0.6176, 0.6553], ["H", "4e", 0.1573, 0.2154, 0.1216], ["H", "4e", 0.1809, 0.5678, 0.9532], ["H", "4e", 0.2032, 0.0113, 0.5908], ["H", "4e", 0.1988, 0.5719, 0.4496], ["H", "4e", 0.2301, 0.1488, 0.2001], ["H", "4e", 0.5456, 0.1496, 0.1531], ["N", "4e", 0.0108, 0.2481, 0.9107], ["N", "4e", 0.2315, 0.74, 0.6387], ["N", "4e", 0.3879, 0.1742, 0.4842], ["N", "4e", 0.4001, 0.19, 0.9887], ["Cl", "4e", 0.2059, 0.5389, 0.8433], ["Cl", "4e", 0.3892, 0.1036, 0.7794]], "relaxed_in": "r²SCAN+rVV10", "starting_structure": "a measured one from the Crystallography Open Database"}, "ground_state": {"method": "r²SCAN+rVV10", "program": "our DFT code", "energy_above_hull_meV_per_atom": 360, "magnetic_order": "none"}, "notes_on_the_results": {"notes": ["The defect is neutral at every Fermi level, with no level found in the gap. No positive state was found to be stable in the gap. No negative state was found to be stable in the gap.", "Counting from the valence-band top, the study from r²SCAN+rVV10's energies, in the same gap, has no level in the gap.", "At a charge of 0, it has 1 C at 1.35 Å, where Cl had 1 C at 1.72 Å, and lies 0.4 Å off the site.", "HSE06 often makes so wide a gap too narrow, by a few tenths of an eV or, in the widest, by over 2 eV, so levels may lie further from one edge or both than is given, and one just inside the true gap may be missed.", "The remaining notes are on the crystal's structure and ground state.", "Its volume ends 6% smaller than in the measured structure from which it began. The calculation leaves out thermal and zero-point expansion."], "on_the_method": {"known_error": "This sort of defect wasn't checked systematically, but donors' levels deeper than 0.1 eV were 0.3 eV from measured ones on average, and anion vacancies' 0.5 eV."}}, "run_times": {"this_property": ["Our DFT code, r²SCAN single point, 2 runs (76 atoms): 12 s (12 k-points) and 17 s (48 k-points) on 16 vCPUs (Intel Xeon).", "Our DFT code, r²SCAN single point with band energies, 4 runs (76 atoms): from 11 s (12 k-points, bands at 8 k-points) to 31 s (12 k-points, bands at 42 k-points) on 16 vCPUs (Intel Xeon), summing to 70 s.", "Our DFT code, HSE06 single point with band energies (76 atoms, 10 k-points, bands at 2 k-points): 4.5 min on 32 vCPUs (Intel Xeon).", "Our DFT code, r²SCAN DFPT Γ-point phonons, permittivity and Born charges with their ground state (76 atoms, 20 k-points, further k-points of its own for the field's response): 4.7 min on 16 vCPUs (Intel Xeon).", "pydefect, finite-size charge corrections, 11 runs: 3 to 4 s each on 4 vCPUs, summing to 38 s.", "Its runs, timed or not, include those on the perfect crystal, and the semilocal search for the defect's structures."]}}